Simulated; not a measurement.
{"property": "capture of carriers at a defect's level", "host": "monoclinic HfO₂", "formula": "HfO2", "space_group": "P2_1/c", "defect": "Sn on a site of Hf next to an interstitial N", "symbol": "Sn_Hf–N_i", "level": "(0/-1)", "method": "Every value is calculated by DFT, and not measured, in our plane-wave PAW DFT code. Each is under its method's name: the screened hybrid HSE06; DD-r²SCAN, which is r²SCAN with a share of 1/ε∞ = 0.22 of unscreened exact exchange; the middle-range hybrid HISS; or plain r²SCAN, whose gap is too narrow. The cell has 144 sites, on r²SCAN's lattice, with one mean-value k-point and smooth cutoffs centred on 510 eV (HSE06 and HISS) and 540 eV (DD-r²SCAN and r²SCAN). Each charge's start came from a search of many sites, shapes and spins in r²SCAN and HSE06, on an earlier build. HSE06 relaxed those starts. To find two states that a downhill path joins, one charge's structure is then given the other charge and relaxed. Each method relaxed both states at those spins, and followed each along the line through the minima, with closed shells kept unpolarised. Lower electronic states were searched for at both minima's structures, and not at the other points. The points take a looser SCF tolerance than the default, which moved a test's energy by under 0.2 meV. Where the carrier leaves its orbital on the defect, the difference of the two curves is extended as a straight line. Levels have Kumagai and Oba's correction (Phys. Rev. B 89, 195205), and count from that method's own band edges. The ions beyond the cell are added, as a second vibration that a point charge displaces, to the relaxation energies, Huang–Rhys factors, light, barriers and cross-sections. Cross-sections follow Alkauskas, Yan and Van de Walle (Phys. Rev. B 90, 075202), on each method's anharmonic curves. All take HSE06's electron–phonon coupling with the bands within 26 meV of the edge, uncorrected for the cell's charge, and a point charge's Sommerfeld factor at HSE06's harmonic mean mass. That analysis is by our own code. There is no spin–orbit coupling, dispersion term, vibrational entropy or narrowing of the gap by vibrations.", "lab_check": {"result": "This kind missed most of the marks that were set before it was compared with measurements. Only its levels passed. The figures are HSE06's, mostly for Si, Ge and GaN, and no gate oxide or silicon nitride was checked.", "levels": "Passed in HSE06 and DD-r²SCAN, and missed in the other two. 55 of 57 were found, and missed by 0.13 eV on average (10% of the gap), and by up to 0.67. DD-r²SCAN's missed by 0.13, HISS's by 0.18 and r²SCAN's by 0.28. Differences within a host missed by 0.14 eV, which is 90% of their mean size, though those over 0.2 eV had the right sign in 93% of pairs. The only three in oxides (Ga₂O₃ and ZnO) were all about 0.4 eV too shallow (34 to 71% of their depth). HSE06's gaps of GaN and AlN are 8% too narrow, and the other hybrids' 5 to 16% too wide. Oxides' gaps may be further off.", "relaxation_energies": "Missed. 20 were too large by 0.17 eV on average (53% of the measured mean), as an offset and not a factor, and the other hybrids' were larger still. In GaN about 0.07 eV of that comes from how the measured ones are defined. Changes within a host were good to 28%, and those over 0.1 eV had the right sign in 96% of pairs. Ten phonon energies were 37% too low, largely as they leave out the ions beyond the cell.", "light": "Missed. All 16 energies were too low, by 0.45 eV on average (17%; DD-r²SCAN's missed by 12% and HISS's by 11%) and by up to 1.3 in ZnO, though changes over 0.2 eV within a host all had the right sign. Ten widths in GaN were within 11% on average, but their order was unreliable.", "cross_sections": "Missed badly. 30 of 44 got a value. The 16 that release under three times their relaxation energy were off by a median factor of 10, and by up to 10⁵. The other 14 were off by a median factor of about 6,000, and by up to 10¹⁰ or more, nearly all too low, as were all 7 at attractive centres.", "barriers": "Missed. The cross-sections' own had a value for only 11, which missed by 0.02 eV on average, or as much as their size. Of the 16 classical barriers on the curves, 8 were under 0.1 eV, and the rest were 0.12 to 2.3 eV. So a high barrier or a small cross-section here doesn't show that the real capture is slow."}, "known_error": "A random sample, of 69 levels of 25 defects, was repeated in HSE06 in a cell about twice as large, at one k-point. In gaps over 2 eV the levels moved by 0.3% of the gap on average, the relaxation energies by 1.5% of their mean and the barriers by 5% of theirs. In narrower gaps those were 1.3%, 7% and 27%, the last mostly in a few cases. Cross-sections typically moved under twofold, but at worst by over 10⁵ (in Ge). By the later, fuller set of those repeats, about one in nine distances between the minima, and one in seven Huang–Rhys factors, moved by 10% or more. Searching 26 crossings in all coordinates changed their barriers by about 20% of their mean, and lowered 5 by over 0.1 eV. In a small cell, VASP's HSE06 repeated 172 sums of the two relaxation energies to 0.3% of their mean in the wider gaps, and to 0.5% in the narrower. In one more it ended in another electronic state, and was 55% higher. A barrier that rests on an extended curve is rough. Searching 61 defects again, with three times the random moves, found a lower state at 7 of their 183 stable charges (4%).", "definitions": "Q is the mass-weighted distance along the straight line from the higher charge's minimum (x = 0) to the lower's (x = 1). A charge's relaxation energy is its energy at the other's structure above its own minimum. Its phonon energy is from the cell's curvature along Q about that minimum, and its Huang–Rhys factor counts the phonons in its relaxation. A barrier on the curves is the least classical energy at which the two states meet, with the carrier at its band's edge. Tunnelling or a crossing off the line can make a real activation energy far lower, and a repulsive centre's field adds to it. Marcus's is (released − λ)²/4λ, for the mean relaxation energy λ, where the two are within twofold. A capture is inverted if it releases more than the final charge's relaxation energy. Light's energies are vertical ones, between the level and that band's edge. They're given where they lie in the gap and both charges keep the carrier on the defect, and don't show that it glows. A width is at half height, for a Gaussian. It takes one vibration along the line for all those in the cell, and so is narrower than they would give wherever soft and stiff ones both take part. A cross-section is for direct capture by many phonons alone, into one final structure, and is the coefficient over √(3kT/m), with the density-of-states mass. It leaves out capture through excited or hydrogen-like states, other vibrations, Auger capture and light, so a real one can be far larger. The carrier is taken to be in its band, though many oxides trap holes by themselves. A host's atom between the sites, with an empty site beside it, has sometimes just swung aside by about 1 Å, with its bonds whole. A small v is a vacancy.", "notes_with_values_in_HSE06_unless_they_name_another_method": ["In this host HSE06 traps a hole with no defect, about 0.11 eV from its band's edge. So a defect binds one only by as much as its level is deeper than that.", "Some of these results are doubtful; see the notes after them."], "band_gap_eV": {"HSE06": 5.72, "DD-r²SCAN": 6.58, "HISS": 6.58, "r²SCAN": 4.59}, "level_above_valence_band_eV": {"HSE06": 2.76, "DD-r²SCAN": 3.23, "HISS": 3.34, "r²SCAN": 1.99}, "distance_between_the_minima_u½Å": {"HSE06": 3.09, "DD-r²SCAN": 3.1, "HISS": 3.12, "r²SCAN": 3.0}, "longest_move_of_an_atom_Å": {"HSE06": 0.19, "DD-r²SCAN": 0.19, "HISS": 0.18, "r²SCAN": 0.2}, "part_of_each_relaxation_energy_from_ions_beyond_the_cell_eV": 0.28, "states": [{"charge": 0, "net_spin_μB": 1, "structure_in_HSE06": "One O lies between the sites, with 1 N at 1.31 Å, 2 Hf at 2.15 to 2.48 Å, 4 O at 2.41 to 2.64 Å and 1 Sn at 2.69 Å. One Sn lies 0.31 Å from a 7-fold site of Hf, with 5 O at 2.01 to 2.14 Å and 1 N at 2.08 Å. One N lies on a 3-fold site of O, with 1 O at 1.31 Å, 1 Sn at 2.08 Å and 2 Hf at 2.25 to 2.41 Å.", "relaxation_energy_eV": {"HSE06": 1.35, "DD-r²SCAN": 1.41, "HISS": 1.47, "r²SCAN": 1.22}, "phonon_energy_meV": {"HSE06": 31, "DD-r²SCAN": 32, "HISS": 33, "r²SCAN": 31}, "Huang_Rhys_factor": {"HSE06": 37.0, "DD-r²SCAN": 38.0, "HISS": 40.0, "r²SCAN": 34.0}}, {"charge": -1, "net_spin_μB": 0, "structure_in_HSE06": "One O lies between the sites, with 1 N at 1.45 Å, 2 Hf at 2.08 to 2.42 Å, 4 O at 2.39 to 2.67 Å and 1 Sn at 2.70 Å. One Sn lies on a 7-fold site of Hf, with 5 O at 2.02 to 2.15 Å and 1 N at 2.04 Å. One N lies on a 3-fold site of O, with 1 O at 1.45 Å, 1 Sn at 2.04 Å and 2 Hf at 2.15 to 2.22 Å.", "relaxation_energy_eV": {"HSE06": 1.34, "DD-r²SCAN": 1.39, "HISS": 1.45, "r²SCAN": 1.24}, "phonon_energy_meV": {"HSE06": 31, "DD-r²SCAN": 31, "HISS": 32, "r²SCAN": 30}, "Huang_Rhys_factor": {"HSE06": 38.0, "DD-r²SCAN": 39.0, "HISS": 40.0, "r²SCAN": 35.0}}], "electron_capture": {"reaction": "Sn_Hf–N_i(0) + e⁻ → Sn_Hf–N_i(-1)", "centre": "neutral", "energy_released_eV": {"HSE06": 2.96, "DD-r²SCAN": 3.35, "HISS": 3.23, "r²SCAN": 2.59}, "Marcus's_barrier_eV": {"HSE06": 0.49, "DD-r²SCAN": 0.68, "HISS": 0.54, "r²SCAN": 0.38}, "emitted_light_eV": {"HSE06": 1.63, "DD-r²SCAN": 1.96, "HISS": 1.79, "r²SCAN": 1.35}, "its_width_at_0_K_eV": {"HSE06": 0.55, "DD-r²SCAN": 0.56, "HISS": 0.57, "r²SCAN": 0.53}, "absorbed_light_that_frees_the_carrier_eV": {"HSE06": 4.31, "DD-r²SCAN": 4.76, "HISS": 4.71, "r²SCAN": 3.81}, "direct_multiphonon_cross_section_at_300_K_cm²": {"HSE06": 1.2e-20, "DD-r²SCAN": 1.1e-22, "HISS": 2.9e-21, "r²SCAN": 3.1e-19}, "its_range_among_the_hybrids_in_decades": 2.0, "in_HSE06": {"coupling_eV_per_u½Å": 0.016, "coupling_taken_at": "Sn_Hf–N_i(-1)", "Sommerfeld_factor_at_300_K": 1.0, "coefficient_at_300_K_cm³_per_s": 1.1e-13, "cross_section_cm²": {"150 K": 1.3e-21, "450 K": 1.1e-19}, "its_activation_energy_near_300_K_eV": 0.12}}, "hole_capture": {"reaction": "Sn_Hf–N_i(-1) + h⁺ → Sn_Hf–N_i(0)", "centre": "attractive", "energy_released_eV": {"HSE06": 2.76, "DD-r²SCAN": 3.23, "HISS": 3.34, "r²SCAN": 1.99}, "Marcus's_barrier_eV": {"HSE06": 0.37, "DD-r²SCAN": 0.6, "HISS": 0.61, "r²SCAN": 0.12}, "emitted_light_eV": {"HSE06": 1.41, "DD-r²SCAN": 1.82, "HISS": 1.87, "r²SCAN": 0.78}, "its_width_at_0_K_eV": {"HSE06": 0.55, "DD-r²SCAN": 0.56, "HISS": 0.58, "r²SCAN": 0.51}, "absorbed_light_that_frees_the_carrier_eV": {"HSE06": 4.09, "DD-r²SCAN": 4.62, "HISS": 4.79, "r²SCAN": 3.23}, "doubts_on_the_cross_section": "An attractive centre often captures much faster through its hydrogen-like states.", "direct_multiphonon_cross_section_at_300_K_cm²": {"HSE06": 1.4e-18, "DD-r²SCAN": 5.5e-21, "HISS": 6.8e-21, "r²SCAN": 7e-16}, "its_range_among_the_hybrids_in_decades": 2.4, "in_HSE06": {"coupling_eV_per_u½Å": 0.0078, "coupling_taken_at": "Sn_Hf–N_i(0)", "Sommerfeld_factor_at_300_K": 15.0, "coefficient_at_300_K_cm³_per_s": 9.4e-12, "cross_section_cm²": {"150 K": 3.2e-19, "450 K": 6.5e-18}, "its_activation_energy_near_300_K_eV": 0.09}}, "agreement_between_methods": {"the_level_lies": {"in the gap's lower half": "HSE06, DD-r²SCAN and r²SCAN", "in the gap's upper half": "HISS"}, "the_lower_barrier_on_the_curves_is": {"the hole's": "HSE06, DD-r²SCAN and r²SCAN", "neither, within 0.05 eV or both too high": "HISS"}, "the_electron's_capture_is": {"inverted": "HSE06, DD-r²SCAN, HISS and r²SCAN"}, "the_hole's_capture_is": {"inverted": "HSE06, DD-r²SCAN, HISS and r²SCAN"}, "range_of_λ_among_the_hybrids_as_percent_of_its_mean": 8}, "atoms_in_HSE06": {"orbital_that_takes_the_carrier": "By Löwdin's projections at x = 0.5 and one k-point, which can make like atoms differ, it has 44% on N1 (mostly p), 32% on O1 (mostly p) and 5% on Hf2 (mostly d), and 1% on the half of the atoms that is furthest from the defect.", "bonds_and_near_distances_that_change_most_Å_from_0_to_-1": ["O1–Hf4 3.166 → 2.949", "Hf2–N1 2.411 → 2.221", "O1–N1 1.312 → 1.446", "Hf1–O11 2.140 → 2.247", "Hf1–N1 2.248 → 2.146", "Hf1–O10 2.208 → 2.286"], "columns": "atom | place at x = 0, in Å from the defect's middle | move to x = 1, in Å | moments at x = 0 and 1, in μB | Bader charges likewise", "nearest_atoms": ["O1 | 0.32 1.11 0.43 | -0.12 0.14 -0.07 | 0.35 0.00 | -0.71 -0.89", "Sn1 | -0.72 -1.36 0.14 | 0.07 0.06 -0.04 | 0.01 0.00 | 2.55 2.53", "N1 | 0.40 0.25 -0.57 | -0.03 0.02 -0.13 | 0.47 0.00 | -0.59 -0.96", "O2 | 1.07 -2.27 0.31 | 0.01 -0.06 0.03 | 0.02 0.00 | -1.35 -1.35", "O3 | -1.37 -2.54 -1.40 | 0.01 0.02 -0.01 | 0.00 0.00 | -1.38 -1.39", "O4 | -1.81 -2.74 1.20 | 0.03 0.03 -0.02 | 0.00 0.00 | -1.39 -1.39", "O5 | -2.22 -0.06 0.89 | 0.00 0.00 -0.01 | 0.00 0.00 | -1.39 -1.39", "O6 | -0.04 -0.71 2.06 | 0.04 0.03 -0.03 | 0.00 0.00 | -1.34 -1.34", "Hf1 | 2.24 1.54 -0.45 | -0.12 -0.05 0.03 | 0.03 0.00 | 2.73 2.71", "O7 | 1.24 3.31 0.12 | 0.06 0.05 0.00 | 0.00 0.00 | -1.35 -1.34", "Hf2 | -0.30 1.07 -2.73 | 0.00 -0.04 0.05 | 0.05 0.00 | 2.74 2.73", "Hf3 | -1.03 1.02 2.50 | 0.04 0.01 -0.06 | 0.00 0.00 | 2.77 2.77", "O8 | -1.87 0.04 -1.80 | -0.11 0.01 -0.04 | 0.02 0.00 | -1.38 -1.38", "O9 | 0.65 2.13 2.82 | 0.01 0.02 0.01 | 0.00 0.00 | -1.36 -1.36", "Hf4 | -0.64 4.09 -0.04 | 0.02 -0.04 0.01 | 0.00 0.00 | 2.77 2.77", "O10 | 3.37 2.53 1.17 | 0.00 -0.01 0.03 | 0.00 0.00 | -1.41 -1.41", "O11 | 3.79 2.62 -1.45 | -0.01 -0.02 0.00 | 0.00 0.00 | -1.41 -1.42"]}, "curves_in_HSE06": {"columns": "x | Q in u½Å | the cell's energy in eV above its own minimum, of Sn_Hf–N_i(0) | of Sn_Hf–N_i(-1). Brackets mark a point that the curve leaves out, as one charge's electrons are changing their state there or before it, and a dash one that wasn't obtained.", "points": ["-1.46 | -4.52 | 2.609 | (6.059)", "-1.09 | -3.35 | 1.408 | 4.451", "-0.72 | -2.22 | 0.607 | 3.066", "-0.36 | -1.10 | 0.145 | 1.919", "0.00 | 0.00 | 0.000 | 1.051", "0.25 | 0.77 | 0.069 | 0.594", "0.50 | 1.54 | 0.274 | 0.265", "0.75 | 2.32 | 0.608 | 0.067", "1.00 | 3.09 | 1.066 | 0.000", "1.36 | 4.21 | 1.932 | 0.142", "1.74 | 5.38 | 3.037 | 0.604", "2.13 | 6.57 | (3.970) | 1.406", "2.52 | 7.79 | – | 2.609"]}, "host_crystal": {"primitive_cell_Å": ["5.1136 0.0000 -0.0068", "0.0000 5.1816 0.0000", "-0.8647 0.0000 5.2237"], "supercell_matrix": [[-1, 2, -1], [1, 2, 1], [2, -1, -1]], "nearest_image_Å": 12.4, "means_over_directions_in_r²SCAN": {"optical_permittivity": 4.55, "static_permittivity": 17.6, "mean_longitudinal_optical_phonon_meV": 83}, "masses_of_one_band_and_valley_in_HSE06": {"electron": {"density_of_states": 1.6, "harmonic_mean": 1.3}, "hole": {"density_of_states": 3.1, "harmonic_mean": 2.7}}}, "notes_on_the_results": {"notes_with_values_in_HSE06_unless_they_name_another_method": ["This Sn_Hf–N_i(-1) lies 0.22 eV above the lowest that was found at that charge, and so is metastable. The level between the two charges' lowest states is at 2.54 eV from the valence band's edge."]}, "run_times": ["HSE06 relaxation and search for lower electronic states in our DFT code, 4 runs (145 atoms): 31 to 42 s each on one H100.", "HSE06 in our DFT code: both charges' relaxations, the points of both curves, and the searches for lower electronic states (145 atoms): 229 s on one H100.", "HSE06 relaxation of the perfect supercell, and band edges in the primitive cell, in our DFT code (144 atoms): 19 s on one H200.", "HSE06 electron–phonon couplings with the band edges in our DFT code (145 atoms): 161 s on one H100.", "DD-r²SCAN in our DFT code: both charges' relaxations, the points of both curves, and the searches for lower electronic states (145 atoms): 281 s on one H100.", "DD-r²SCAN relaxation of the perfect supercell, and band edges in the primitive cell, in our DFT code (144 atoms): 17 s on one H200.", "HISS in our DFT code: both charges' relaxations, the points of both curves, and the searches for lower electronic states (145 atoms): 321 s on one H100.", "HISS relaxation of the perfect supercell, and band edges in the primitive cell, in our DFT code (144 atoms): 49 s on one H200.", "r²SCAN in our DFT code: both charges' relaxations, the points of both curves, and the searches for lower electronic states (145 atoms): 1,497 s on 32 vCPUs (AMD EPYC 9755).", "r²SCAN relaxation of the perfect supercell, and band edges in the primitive cell, in our DFT code (144 atoms): 20 s on 32 vCPUs (AMD EPYC)."]}